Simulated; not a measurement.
{"formula": "Sr2AgCuO4", "space_group": "P4/mmm", "property": "Seebeck coefficient against doping and temperature", "of": {"carriers": "electrons"}, "method": {"name": "Boltzmann equation at a constant relaxation time, on r²SCAN's bands with spin–orbit coupling", "program": "The DFT code and BoltzTraP2 26.3.1", "known_error": "In our tests on six undoped semimetals at 300 K, it had the wrong sign in four, and missed the measured coefficients by 9 to 177 μV/K. In later tests with the DFT code on ScAs and WSi₂, whose bands overlap by over 1 eV, it had the right signs, and missed their small coefficients by up to 7 μV/K. Our only test on a doped crystal whose bands overlap by over 0.1 eV in r²SCAN was Cu₃SbSe₄, which is really a semiconductor, and there it missed measured coefficients by up to 340 μV/K."}, "notes": ["Each mass is that of one parabolic band with as many electrons and the same conductivity or Seebeck coefficient. Those are of the electrons alone, and count the undoped crystal's own among them.", "While one sign of carrier conducts, the coefficient depends on how the relaxation time changes with energy, and not on its length. The second set of values has scattering in proportion to the density of states, which in doped crystals missed measurements by more, nearly always falling short, and sometimes had the wrong sign. Among undoped semimetals it had the measured sign in CoSi, NbP, NbAs, TaAs and ScAs, but on r²SCAN's bands not in Fe₂VAl.", "Doping only moves the Fermi level in the static crystal's bands, which is crude at 10²¹ per cm³. Phonon drag and polarons are left out, and whether the crystal can be so doped or so heated isn't calculated.", "The remaining notes are on the crystal's structure and ground state.", "r²SCAN binds monovalent Cu in oxides too weakly against divalent Cu and the metal, by about 0.1 eV for each Cu atom in our test against measurement. So it makes Cu₂O unstable against CuO and Cu, though the real one is stable."], "caution": "Some of these results are doubtful; see the notes after them.", "values": {"net_doping_per_cm3": [1e+18, 1e+19, 1e+20, 1e+21], "seebeck_coefficient_microvolt_per_K": {"300 K": [7, 7, 7, 9], "600 K": [13, 13, 13, 16], "900 K": [18, 18, 18, 19]}, "seebeck_coefficient_with_scattering_by_density_of_states_microvolt_per_K": {"300 K": [6, 6, 7, 9], "600 K": [9, 9, 9, 5], "900 K": [5, 5, 5, -4]}, "seebeck_coefficient_by_axis_microvolt_per_K": {"a": {"300 K": [7, 7, 7, 9], "600 K": [13, 13, 14, 16], "900 K": [18, 18, 18, 19]}, "c": {"300 K": [-4, -4, -3, 11], "600 K": [-2, -2, -1, 15], "900 K": [2, 2, 3, 18]}}, "conductivity_over_relaxation_time_1e18_per_ohm_m_s": {"300 K": [200, 200, 200, 190], "600 K": [200, 200, 200, 180], "900 K": [200, 200, 200, 180]}, "conductivity_over_relaxation_time_by_axis_1e18_per_ohm_m_s": {"a": {"300 K": [300, 300, 300, 270], "600 K": [300, 300, 300, 270], "900 K": [300, 300, 300, 270]}, "c": {"300 K": [8.8, 8.8, 8.8, 8.4], "600 K": [8.4, 8.4, 8.4, 8.1], "900 K": [8.0, 8.0, 8.0, 7.7]}}, "undoped_seebeck_coefficient_microvolt_per_K": {"300 K": 7, "600 K": 13, "900 K": 18}, "undoped_seebeck_coefficient_with_scattering_by_density_of_states_microvolt_per_K": {"300 K": 6, "600 K": 9, "900 K": 5}, "undoped_seebeck_coefficient_by_axis_microvolt_per_K": {"a": {"300 K": 7, "600 K": 13, "900 K": 18}, "c": {"300 K": -4, "600 K": -2, "900 K": 2}}, "undoped_conductivity_over_relaxation_time_1e18_per_ohm_m_s": {"300 K": 200, "600 K": 200, "900 K": 200}, "undoped_conductivity_over_relaxation_time_by_axis_1e18_per_ohm_m_s": {"a": {"300 K": 300, "600 K": 300, "900 K": 300}, "c": {"300 K": 8.8, "600 K": 8.4, "900 K": 8.0}}, "undoped_carriers_of_each_sign_per_cm3": {"300 K": 1.4e+21, "600 K": 1.5e+21, "900 K": 1.5e+21}, "fermi_level_above_the_conduction_band_bottom_eV": {"300 K": [0.6, 0.6, 0.61, 0.69], "600 K": [0.6, 0.6, 0.61, 0.7], "900 K": [0.6, 0.6, 0.61, 0.7]}, "conductivity_mass_in_electron_masses": {"300 K": [0.48, 0.48, 0.48, 0.51], "600 K": [0.49, 0.49, 0.49, 0.51], "900 K": [0.5, 0.5, 0.5, 0.52]}, "seebeck_mass_in_electron_masses": {"300 K": [0.73, 0.73, 0.73, 0.76], "600 K": [0.74, 0.74, 0.74, 0.75], "900 K": [0.74, 0.74, 0.74, 0.74]}, "overlap_of_these_bands_eV": 0.88}, "structure": {"cell": {"a": 5.743, "c": 3.392}, "sites": [["Ag", "1a", 0, 0, 0], ["Sr", "2e", 0, 0.5, 0.5], ["Cu", "1c", 0.5, 0.5, 0], ["O", "4j", 0.2666, 0.2666, 0]], "relaxed_in": "r²SCAN", "starting_structure": "a calculated one, made by putting other elements into a structure from the Materials Project or the Crystallography Open Database and relaxing it with the learned potential PET-OMat"}, "ground_state": {"method": "r²SCAN", "program": "dft", "energy_above_hull_meV_per_atom": 11, "magnetic_order": "none"}, "notes_on_the_results": {"notes": ["The undoped crystal's own electrons and holes change the coefficient by 10 μV/K or more up to 10²¹ per cm³ at 300 K, up to 10²¹ at 600 K and up to 10²¹ at 900 K, and the second set's often at heavier doping and lower temperature too. Those values, of which some even have their sign reversed, hang on the overlap, and on giving electrons and holes the same relaxation time. r²SCAN can close a real gap. HSE06 gives these bands no gap.", "The bands have an overlap of 0.88 eV, against an overlap of 0.89 eV without spin–orbit coupling. A narrow gap or an overlap can change much with the method, and these results with it.", "Within 0.3 eV of their bottom, the conduction bands have minima at M (one valley). Valleys with a barrier of under 15 meV between them count as one.", "BoltzTraP2 interpolated the bands from 753 k-points that symmetry leaves distinct, and misses further points in and around the overlap by about 3 meV.", "If the real crystal has a gap, even HSE06 may leave it too narrow or closed, since the structure was relaxed without one, which can move the bonds that set it.", "The undoped values hang on the overlap, and the coefficient above all on the assumption that electrons and holes have the same relaxation time.", "The values without an axis are for grains of all orientations side by side. It can conduct under 5% as well along c as it does at best, so the coefficient there is of little use, and a few carriers of the other sign can set it.", "No doping that was calculated gives the coefficient the carriers' own sign, so they have no power factor.", "The remaining notes are on the crystal's structure and ground state.", "The crystal's relaxation began in space group C2/m with 8 atoms in the primitive cell, and ended within 0.03 Å of the higher symmetry of space group P4/mmm.", "By the formula's charges, there are holes on its Cu, its Ag or its anions, which r²SCAN may spread too far. So the real crystal may have moments or a gap, as most other salts with such holes do in our calculations."]}, "run_times": {"this_property": ["r²SCAN+SOC single point with band energies, 4 runs (8 atoms, 432 k-points): from 11 s (bands at 48 k-points) to 28 s (bands at 246 k-points) on 16 vCPUs (AMD EPYC), summing to 92 s.", "BoltzTraP2, band interpolation and Boltzmann transport (8 atoms, 8 bands, 753 irreducible k-points): 28 s on 4 vCPUs (AMD EPYC).", "BoltzTraP2, band interpolation and search for valleys (8 atoms, 8 bands, 753 irreducible k-points): 21 s on 4 vCPUs (AMD EPYC).", "Together these used 28 vCPU-minutes."]}}